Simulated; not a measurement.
{"formula": "Co4ZnGa5", "space_group": "P4/mmm", "property": "relaxed structure and formation energy", "method": {"name": "r²SCAN", "program": "dft", "known_error": "On magnetic metals in our tests, it missed measured formation enthalpies by 0.08 eV per atom and volumes by 2% on average. Its competing phases and elements may have used any of our builds. Put on one zero, their energies agreed within 0.13 meV per atom in nine of ten, but about one magnetic run in fifty ended in another state."}, "notes": ["A learned potential took the relaxation's first steps, and DFT finished it. No distortion of lower symmetry was looked for, except any that an order of spins or orbitals brings, so the crystal may be unstable against one.", "The hull is built from a list of measured and predicted phases of these elements, in the same method. Most of those were relaxed by a learned potential and then loosely by DFT, which in a few left the potential's cell as it was.", "In our tests the cohesive energies of 22 transition metals missed by 0.4 eV per atom on average, and a compound carries its elements' errors in proportion.", "The states at the Fermi level are averaged over about 0.1 eV.", "A label such as Co1 counts that element's sites, in the structure's order.", "The formation energy is relative to ferromagnetic fcc Co (lower in r²SCAN than its usual form), hcp Zn and α-Ga.", "Our list of phases has no other structure of this formula, so none was compared.", "r²SCAN puts the magnetic metals Cr, Fe and Co too low in energy beside many of their compounds, so one that has been made can seem unstable, most of all where that element is among its competing phases. In our tests, the formation energies of CoSb, Co₂P, Zr₂Co, HfCo₂, FeGe, FeSi and Cr₃Si lay about 0.1 to 0.2 eV per atom above measured ones, but those of Pt's alloys with Cr or Fe (CrPt₃, FePt, FePt₃ and Fe₃Pt) lay about as far below.", "r²SCAN can give a metal moments that are too large, or that the real one lacks, and can choose the wrong order."], "caution": "Some of these results are doubtful; see the notes after them.", "values": {"formation_energy_eV_per_atom": -0.093, "energy_above_hull_meV_per_atom": 89, "cohesive_energy_eV_per_atom": 3.55, "band_gap_eV": 0.0, "states_at_fermi_level_per_eV_per_atom": 0.27, "unenhanced_sommerfeld_coefficient_mJ_per_K2_per_mol_of_atoms": 0.63, "density_g_per_cm3": 8.72, "volume_Å3_per_atom": 12.37, "magnetic_order": "antiferromagnetic", "kind_of_order_is_decided_in_this_method": true, "net_moment_μB_per_formula_unit": 0.0, "dimensions_of_bonding": 3, "is_polar": false, "nearest_neighbours_Å": {"Co–Ga": 2.44, "Zn–Ga": 2.68}, "neighbours": {"Co1": "8 Ga (4 at 2.44 and 4 at 2.53 Å), 5 Co (1 at 2.82 and 4 at 2.93 Å) and 1 Zn at 2.99 Å", "Co2": "8 Ga at 2.49 Å and 2 Co at 2.77 and 2.82 Å", "Zn": "8 Ga at 2.68 Å, 4 Zn at 2.93 Å and 2 Co at 2.99 Å", "Ga1": "8 Co at 2.49 Å and 6 Ga (2 at 2.76 and 4 at 2.93 Å)", "Ga2": "4 Co at 2.44 Å, 4 Zn at 2.68 Å and 5 Ga (1 at 2.74 and 4 at 2.93 Å)", "Ga3": "8 Co (4 at 2.49 and 4 at 2.53 Å) and 6 Ga (1 at 2.74, 1 at 2.76 and 4 at 2.93 Å)"}, "lowest_mixture_of_other_formulas": [{"formula": "CoGa", "space_group": "Pm-3m", "share_of_atoms": 0.6, "formation_energy_eV_per_atom": -0.189, "structure_is_from": "the Materials Project"}, {"formula": "CoZnGa2", "space_group": "P4_2/mnm", "share_of_atoms": 0.4, "formation_energy_eV_per_atom": -0.173, "structure_is_from": "our own calculations"}], "energy_above_that_mixture_meV_per_atom": 89}, "structure": {"cell": {"a": 2.933, "c": 14.385}, "sites": [["Co", "2g", 0, 0, 0.2079], ["Co", "2g", 0, 0, 0.4039], ["Zn", "1a", 0, 0, 0], ["Ga", "1d", 0.5, 0.5, 0.5], ["Ga", "2h", 0.5, 0.5, 0.1182], ["Ga", "2h", 0.5, 0.5, 0.3084]], "relaxed_in": "r²SCAN", "before_relaxation": {"source": "a calculated one from the Alexandria database", "space_group": "P4/mmm", "cell": {"a": 2.798, "c": 16.566}, "sites": [["Co", "2g", 0, 0, 0.226], ["Co", "2g", 0, 0, 0.4092], ["Zn", "1a", 0, 0, 0], ["Ga", "1d", 0.5, 0.5, 0.5], ["Ga", "2h", 0.5, 0.5, 0.1315], ["Ga", "2h", 0.5, 0.5, 0.3173]]}}, "notes_on_the_results": {"notes": ["The crystal's relaxation moved far from the starting structure.", "Its electrons could fill whole bands, but these overlap the next by at least 1.95 eV."]}, "run_times": {"relaxation_and_ground_state": ["The learned potential PET-OMat, first guess at the structure, which DFT may not use (10 atoms): 8 s on 4 vCPUs (Intel Xeon).", "r²SCAN single point, 24 runs: from 10 s (10 atoms, 288 k-points, light settings) to 71 s (20 atoms, 144 k-points, spin-polarised, light settings) on 4 vCPUs (Intel Xeon), summing to 13 min.", "r²SCAN single point, 12 runs (spin-polarised): from 7 s (20 atoms, 144 k-points, light settings) to 45 s (20 atoms, 360 k-points) on 16 vCPUs, summing to 2.7 min.", "r²SCAN relaxation, 4 runs (spin-polarised): from 14 s (10 atoms, 324 k-points, 5 steps) to 53 s (10 atoms, 507 k-points, 14 steps) on 16 vCPUs, summing to 1.9 min.", "r²SCAN single point with band energies (10 atoms, 864 k-points, bands at 198 k-points, spin-polarised): 41 s on 16 vCPUs (Intel Xeon).", "Together these used 2.3 vCPU-hours."]}}